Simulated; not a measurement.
{"formula": "CrI3", "space_group": "C2/m", "property": "orbital make-up of the electronic states", "method": {"name": "r²SCAN+U+rVV10 (U = 1 eV on Cr), with Löwdin's projections of the states", "program": "our DFT code", "known_error": "In our tests on eleven compounds of Cr to Ni, VASP's U, which acts on other orbitals than our DFT code's, gave the d states 1 to 9 points more of the valence edge, in one made the lowest empty state another band's, and moved the d states' centre up by up to 0.4 eV and the anion's p down by up to 0.6 in the five where those were compared, while another choice of orbitals often changes a share by 10 to 60% of itself."}, "notes": ["Our DFT code projects the states on free atoms' orbitals, made orthogonal by Löwdin's method, and our own script averages over energy, so counts and shares are approximate.", "A shell's centre is the mean energy of the middle 80% of its filled states, over all its element's atoms, and its marks are the means around their 10% and 90% points. Its count includes its share of the bonds, so a formally empty shell has one too.", "Energies are from the valence-band top, and states are counted down to −17 eV. A shell may have gaps between its marks, so its centre is a mean and needn't be a level. Weight in a distant band can pull a mark far out, and the centre too.", "The U lowers the filled states of the shell that it acts on and raises the empty ones, so these figures depend on its size.", "The shares of the highest filled and the lowest empty state are means over any states that are degenerate with them. Those within 0.3 eV can differ, since a flatter band nearby can outweigh that state.", "The rest of the states lies in shells that aren't named, such as most elements' outer s, or in no orbital, as between the atoms. Most metals' empty p shells aren't projected on, so their neighbours' counts and shares take in part of that weight.", "These states are calculated without spin–orbit coupling, which would split I 5p.", "The remaining notes are on the crystal's structure and ground state.", "In our tests on five chlorides and bromides, the gap in r²SCAN with a U was up to 1.5 eV too narrow.", "With spin–orbit coupling a gap in r²SCAN+U+rVV10 is usually too narrow, so it needn't be nearer the real one than the gap without.", "r²SCAN+U+rVV10 can choose the wrong magnetic order, or give one to a crystal that really has none."], "caution": "The crystal's structure or ground state is in some doubt; see the notes after the results.", "structure": {"cell": {"a": 6.915, "b": 11.972, "c": 7.027, "beta": 108.31}, "sites": [["Cr", "4g", 0, 0.1666, 0], ["I", "4i", 0.2229, 0, 0.2378], ["I", "8j", 0.2498, 0.1756, 0.7657]], "relaxed_in": "r²SCAN+U+rVV10 (U = 1 eV on Cr)", "starting_structure": "a calculated one from the Open Quantum Materials Database"}, "values": {"filled_shells": {"Cr 3d": {"electrons_per_atom": 4.7, "centre_eV": -2.51, "lower_mark_eV": -4.0, "upper_mark_eV": -1.3}, "I 5p": {"electrons_per_atom": 5.2, "centre_eV": -2.12, "lower_mark_eV": -3.9, "upper_mark_eV": -0.6}}, "shares_within_0.3_eV_of_the_valence_band_top_percent": {"I 5p": 94, "Cr 3d": 5, "the rest": 1}, "shares_within_0.3_eV_of_the_conduction_band_bottom_percent": {"Cr 3d": 49, "I 5p": 46, "the rest": 5}, "shares_of_the_highest_filled_state_percent": {"I 5p": 98, "Cr 3d": 2}, "shares_of_the_lowest_empty_state_percent": {"Cr 3d": 55, "I 5p": 38, "the rest": 7}, "other_spins_edge_below_the_valence_band_top_eV": 0.16, "other_spins_edge_above_the_conduction_band_bottom_eV": 1.6, "top_and_bottom_have_opposite_spins": false}, "ground_state": {"method": "r²SCAN+U+rVV10", "program": "our DFT code", "energy_above_hull_meV_per_atom": 0, "magnetic_order": "ferromagnetic", "kind_of_order_is_decided_in_this_method": false}, "notes_on_the_results": {"notes": ["The remaining notes are on the crystal's structure and ground state.", "The magnetic order is undecided, since the lowest states are too close to rank with confidence.", "The gap depends on the order: in r²SCAN+U+rVV10 and on the same k-points, another state, with opposed spins and no net moment, has a gap that is 0.21 eV wider."]}, "run_times": {"this_property": ["Our DFT code, r²SCAN+U+rVV10 single point with density of states (8 atoms, 100 k-points, 900-point k-mesh for the density of states, spin-polarised): 71 s on 16 vCPUs (AMD EPYC)."]}}